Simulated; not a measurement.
{"formula": "Bi2AsP", "space_group": "R3m", "property": "relaxed structure and formation energy", "method": {"name": "r²SCAN+rVV10", "program": "dft", "known_error": "On layered crystals in our tests, it missed measured formation enthalpies by 0.08 eV per atom and volumes by 1.9% on average. Its competing phases and elements may have used any of our builds. Put on one zero, their energies agreed within 0.13 meV per atom in nine of ten, but about one magnetic run in fifty ended in another state."}, "notes": ["A learned potential took the relaxation's first steps, and DFT finished it. No distortion of lower symmetry was looked for, except any that an order of spins or orbitals brings, so the crystal may be unstable against one.", "The values with spin–orbit coupling rest on a further run, with no atom moved. All the others leave it out. In our tests on four compounds of Pb, formation energies lay 0.12 eV per atom below measured enthalpies on average without the coupling, and 0.03 below with it.", "The hull is built from a list of measured and predicted phases of these elements, in the same method. Most of those were relaxed by a learned potential and then loosely by DFT, which in a few left the potential's cell as it was.", "Without spin–orbit coupling, which lowers free atoms of Tl, Pb, Bi and Po, the cohesive energy is too high.", "The states at the Fermi level are averaged over about 0.1 eV.", "A label such as Bi1 counts that element's sites, in the structure's order.", "Our list of phases has no other structure of this formula, so none was compared."], "structure": {"cell": {"a": 4.026, "c": 24.193}, "sites": [["Bi", "3a", 0, 0, 0], ["Bi", "3a", 0, 0, 0.1705], ["As", "3a", 0, 0, 0.5669], ["P", "3a", 0, 0, 0.3911]], "relaxed_in": "r²SCAN+rVV10", "before_relaxation": {"source": "a calculated one from the Alexandria database", "space_group": "R3m", "cell": {"a": 4.083, "c": 24.262}, "sites": [["Bi", "3a", 0, 0, 0], ["Bi", "3a", 0, 0, 0.1697], ["As", "3a", 0, 0, 0.5668], ["P", "3a", 0, 0, 0.3914]]}}, "values": {"formation_energy_eV_per_atom": 0.071, "energy_above_hull_meV_per_atom": 94, "cohesive_energy_eV_per_atom": 2.85, "band_gap_eV": 0.0, "states_at_fermi_level_per_eV_per_atom": 0.1, "unenhanced_sommerfeld_coefficient_mJ_per_K2_per_mol_of_atoms": 0.24, "density_g_per_cm3": 7.69, "volume_Å3_per_atom": 28.29, "magnetic_order": "none", "formation_energy_with_spin_orbit_eV_per_atom": 0.139, "band_gap_with_spin_orbit_eV": 0.0, "states_at_fermi_level_with_spin_orbit_per_eV_per_atom": 0.13, "dimensions_of_bonding": 2, "is_polar": true, "nearest_neighbours_Å": {"Bi–P": 2.71, "Bi–As": 2.78}, "neighbours": {"Bi1": "3 P at 2.71 Å and 3 As at 3.35 Å", "Bi2": "3 As at 2.78 Å [BiAs₃ trigonal pyramid]", "As": "6 Bi (3 at 2.78 and 3 at 3.35 Å)", "P": "3 Bi at 2.71 Å"}, "lowest_mixture_of_other_formulas": [{"formula": "BiAs", "space_group": "R3m", "share_of_atoms": 0.5, "formation_energy_eV_per_atom": -0.046, "structure_is_by_analogy": true}, {"formula": "Bi", "share_of_atoms": 0.25}, {"formula": "P", "share_of_atoms": 0.25}], "energy_above_that_mixture_meV_per_atom": 94}, "notes_on_the_results": {"notes": ["Through its 3 As and 3 P, Bi1 shares edges with 9 Bi, and corners with 3 Bi (Bi–As–Bi 167°). Through its 3 As, Bi2 shares edges with 3 Bi, and corners with 9 Bi (Bi–As–Bi 93 to 167°).", "The strongest bonds, judged by their lengths, form layers, and the shortest contact between those is Bi–P at 3.58 Å.", "The formation energy is relative to rhombohedral Bi, grey As and black P (measured enthalpies usually start from red P or else from white P, which lies higher).", "No moments survive from a start with parallel spins.", "It has no gap, as the valence and conduction bands overlap, by at least 0.26 eV.", "With spin–orbit coupling it has no gap, as the valence and conduction bands overlap by at least 0.45 eV. Without it there is none, as they overlap by at least 0.26 eV. The two overlaps come from different k-points, so a change in them needn't all be the coupling's."]}, "run_times": {"relaxation_and_ground_state": ["The learned potential PET-MAD, first guess at the structure, which DFT may not use (4 atoms): 18 s on 4 vCPUs (AMD EPYC).", "r²SCAN+rVV10 single point, 3 runs (4 atoms): from 7 s (338 k-points, light settings) to 11 s (338 k-points, spin-polarised, light settings) on 4 vCPUs (AMD EPYC), summing to 27 s.", "r²SCAN+rVV10 relaxation, 2 runs (4 atoms): 10 s (196 k-points, 8 steps) and 18 s (392 k-points, 7 steps) on 4 vCPUs (AMD EPYC).", "r²SCAN+rVV10 relaxation (4 atoms, 2,646 k-points, 6 steps): 26 s on 16 vCPUs (AMD EPYC).", "r²SCAN+rVV10 single point with band energies, 3 runs (4 atoms, 400 k-points): from 9 s (bands at 54 k-points) to 14 s (bands at 213 k-points) on 4 vCPUs (AMD EPYC), summing to 33 s.", "r²SCAN+rVV10 single point with band energies (4 atoms, 400 k-points, bands at 742 k-points): 11 s on 16 vCPUs (AMD EPYC).", "r²SCAN+rVV10 single point with density of states (4 atoms, 1,372 k-points): 19 s on 4 vCPUs (AMD EPYC).", "r²SCAN+rVV10+SOC single point with density of states (4 atoms, 1,372 k-points): 21 s on 16 vCPUs (AMD EPYC).", "r²SCAN+rVV10+SOC single point with band energies (4 atoms, 1,372 k-points, bands at 12 k-points): 14 s on 16 vCPUs (AMD EPYC).", "Together these used 28 vCPU-minutes."]}}